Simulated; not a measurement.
{"property": "capture of carriers at a defect's level", "host": "wurtzite ZnO", "formula": "ZnO", "space_group": "P6_3mc", "defect": "Ru on a site of Zn", "symbol": "Ru_Zn", "level": "(+2/+1)", "method": "Every value is calculated by DFT, and not measured, in our plane-wave PAW DFT code. Each is under its method's name: the screened hybrid HSE06; DD-r²SCAN, which is r²SCAN with a share of 1/ε∞ = 0.229 of unscreened exact exchange; the middle-range hybrid HISS; or plain r²SCAN, whose gap is too narrow. The cell has 140 sites, on r²SCAN's lattice, with one mean-value k-point and smooth cutoffs centred on 510 eV (HSE06 and HISS) and 540 eV (DD-r²SCAN and r²SCAN). Each charge's start came from a search of many sites, shapes and spins in r²SCAN and HSE06. HSE06 relaxed those starts. To find two states that a downhill path joins, one charge's structure is then given the other charge and relaxed. Each method relaxed both states at those spins, and followed each along the line through the minima, with closed shells kept unpolarised. Lower electronic states were searched for at both minima's structures, and not at the other points. The points take a looser SCF tolerance than the default, which moved a test's energy by under 0.2 meV. Where the carrier leaves its orbital on the defect, the difference of the two curves is extended as a straight line. Levels have Kumagai and Oba's correction (Phys. Rev. B 89, 195205), and count from that method's own band edges. The ions beyond the cell are added, as a second vibration that a point charge displaces, to the relaxation energies, Huang–Rhys factors, light, barriers and cross-sections. Cross-sections follow Alkauskas, Yan and Van de Walle (Phys. Rev. B 90, 075202), on each method's anharmonic curves. All take HSE06's electron–phonon coupling with the bands within 26 meV of the edge, uncorrected for the cell's charge, and a point charge's Sommerfeld factor at HSE06's harmonic mean mass. That analysis is by our own code. There is no spin–orbit coupling, dispersion term, vibrational entropy or narrowing of the gap by vibrations.", "lab_check": {"result": "This kind missed most of the marks that were set before it was compared with measurements. Only its levels passed. The figures are HSE06's, mostly for Si, Ge and GaN, and no gate oxide or silicon nitride was checked.", "levels": "Passed in HSE06 and DD-r²SCAN, and missed in the other two. 55 of 57 were found, and missed by 0.13 eV on average (10% of the gap), and by up to 0.67. DD-r²SCAN's missed by 0.13, HISS's by 0.18 and r²SCAN's by 0.28. Differences within a host missed by 0.14 eV, which is 90% of their mean size, though those over 0.2 eV had the right sign in 93% of pairs. The only three in oxides (Ga₂O₃ and ZnO) were all about 0.4 eV too shallow (34 to 71% of their depth). HSE06's gaps of GaN and AlN are 8% too narrow, and the other hybrids' 5 to 16% too wide. Oxides' gaps may be further off.", "relaxation_energies": "Missed. 20 were too large by 0.17 eV on average (53% of the measured mean), as an offset and not a factor, and the other hybrids' were larger still. In GaN about 0.07 eV of that comes from how the measured ones are defined. Changes within a host were good to 28%, and those over 0.1 eV had the right sign in 96% of pairs. Ten phonon energies were 37% too low, largely as they leave out the ions beyond the cell.", "light": "Missed. All 16 energies were too low, by 0.45 eV on average (17%; DD-r²SCAN's missed by 12% and HISS's by 11%) and by up to 1.3 in ZnO, though changes over 0.2 eV within a host all had the right sign. Ten widths in GaN were within 11% on average, but their order was unreliable.", "cross_sections": "Missed badly. 30 of 44 got a value. The 16 that release under three times their relaxation energy were off by a median factor of 10, and by up to 10⁵. The other 14 were off by a median factor of about 6,000, and by up to 10¹⁰ or more, nearly all too low, as were all 7 at attractive centres.", "barriers": "Missed. The cross-sections' own had a value for only 11, which missed by 0.02 eV on average, or as much as their size. Of the 16 classical barriers on the curves, 8 were under 0.1 eV, and the rest were 0.12 to 2.3 eV. So a high barrier or a small cross-section here doesn't show that the real capture is slow."}, "known_error": "A random sample, of 69 levels of 25 defects, was repeated in HSE06 in a cell about twice as large, at one k-point. In gaps over 2 eV the levels moved by 0.3% of the gap on average, the relaxation energies by 1.5% of their mean and the barriers by 5% of theirs. In narrower gaps those were 1.3%, 7% and 27%, the last mostly in a few cases. Cross-sections typically moved under twofold, but at worst by over 10⁵ (in Ge). By the later, fuller set of those repeats, about one in nine distances between the minima, and one in seven Huang–Rhys factors, moved by 10% or more. Searching 26 crossings in all coordinates changed their barriers by about 20% of their mean, and lowered 5 by over 0.1 eV. In a small cell, VASP's HSE06 repeated 172 sums of the two relaxation energies to 0.3% of their mean in the wider gaps, and to 0.5% in the narrower. In one more it ended in another electronic state, and was 55% higher. A barrier that rests on an extended curve is rough. Searching 47 defects again, with three times the random moves, found a state that was over 0.1 eV lower at 5 of their 154 stable charges (3%), all in oxides.", "definitions": "Q is the mass-weighted distance along the straight line from the higher charge's minimum (x = 0) to the lower's (x = 1). A charge's relaxation energy is its energy at the other's structure above its own minimum. Its phonon energy is from the cell's curvature along Q about that minimum, and its Huang–Rhys factor counts the phonons in its relaxation. A barrier on the curves is the least classical energy at which the two states meet, with the carrier at its band's edge. Tunnelling or a crossing off the line can make a real activation energy far lower, and a repulsive centre's field adds to it. Marcus's is (released − λ)²/4λ, for the mean relaxation energy λ, where the two are within twofold. A capture is inverted if it releases more than the final charge's relaxation energy. Light's energies are vertical ones, between the level and that band's edge. They're given where they lie in the gap and both charges keep the carrier on the defect, and don't show that it glows. A width is at half height, for a Gaussian. It takes one vibration along the line for all those in the cell, and so is narrower than they would give wherever soft and stiff ones both take part. A cross-section is for direct capture by many phonons alone, into one final structure, and is the coefficient over √(3kT/m), with the density-of-states mass. It leaves out capture through excited or hydrogen-like states, other vibrations, Auger capture and light, so a real one can be far larger. The carrier is taken to be in its band, though many oxides trap holes by themselves. A host's atom between the sites, with an empty site beside it, has sometimes just swung aside by about 1 Å, with its bonds whole. A small v is a vacancy.", "notes_with_values_in_HSE06_unless_they_name_another_method": ["Some of these results are doubtful; see the notes after them."], "band_gap_eV": {"HSE06": 2.54, "DD-r²SCAN": 3.35, "HISS": 3.46, "r²SCAN": 1.26}, "level_above_valence_band_eV": {"HSE06": 1.1, "DD-r²SCAN": 1.32, "HISS": 1.33, "r²SCAN": 0.36}, "distance_between_the_minima_u½Å": {"HSE06": 7.2, "DD-r²SCAN": 7.36, "HISS": 7.27, "r²SCAN": 7.04}, "longest_move_of_an_atom_Å": {"HSE06": 0.9, "DD-r²SCAN": 0.91, "HISS": 0.91, "r²SCAN": 0.87}, "part_of_each_relaxation_energy_from_ions_beyond_the_cell_eV": 0.21, "states": [{"charge": 2, "net_spin_μB": 4, "structure_in_HSE06": "One Ru lies 0.30 Å from a 4-fold site of Zn, with 5 O at 1.94 to 2.01 Å. Of the host's other atoms, these have drawn apart: O–Zn from 1.98 to 3.38 Å.", "relaxation_is_a_rough_one_from_an_extended_curve_in": "r²SCAN", "relaxation_energy_eV": {"HSE06": 1.56, "DD-r²SCAN": 1.63, "HISS": 1.81, "r²SCAN": 1.23}, "phonon_energy_meV": {"HSE06": 40, "DD-r²SCAN": 40, "HISS": 42, "r²SCAN": 38}, "Huang_Rhys_factor": {"HSE06": 37.0, "DD-r²SCAN": 38.0, "HISS": 41.0, "r²SCAN": 30.0}}, {"charge": 1, "net_spin_μB": 5, "structure_in_HSE06": "One Ru lies on a 4-fold site of Zn, with 4 O at 2.04 to 2.05 Å.", "relaxation_is_a_rough_one_from_an_extended_curve_in": "HSE06 and r²SCAN", "relaxation_energy_eV": {"HSE06": 2.06, "DD-r²SCAN": 2.11, "HISS": 2.24, "r²SCAN": 1.76}, "phonon_energy_meV": {"HSE06": 38, "DD-r²SCAN": 38, "HISS": 39, "r²SCAN": 37}, "Huang_Rhys_factor": {"HSE06": 52.0, "DD-r²SCAN": 53.0, "HISS": 55.0, "r²SCAN": 45.0}}], "electron_capture": {"reaction": "Ru_Zn(+2) + e⁻ → Ru_Zn(+1)", "centre": "attractive", "energy_released_eV": {"HSE06": 1.44, "DD-r²SCAN": 2.03, "HISS": 2.13, "r²SCAN": 0.9}, "barrier_rests_on_an_extended_curve_in": "r²SCAN", "barrier_on_the_curves_eV": {"DD-r²SCAN": 0.0, "HISS": 0.0}, "Marcus's_barrier_eV": {"HSE06": 0.02, "DD-r²SCAN": 0.0, "HISS": 0.0, "r²SCAN": 0.06}, "doubts_on_the_cross_section": "An attractive centre often captures much faster through its hydrogen-like states. A value over 1.7e-13 cm² passes what s-wave scattering allows at 300 K, so it only shows that the capture is very fast.", "direct_multiphonon_cross_section_at_300_K_cm²": {"HSE06": 4.5e-15, "DD-r²SCAN": 2.1e-13, "HISS": 1.7e-13, "r²SCAN": 2.4e-17}, "its_range_among_the_hybrids_in_decades": 1.7, "in_HSE06": {"coupling_eV_per_u½Å": 0.014, "coupling_taken_at": "Ru_Zn(+1)", "Sommerfeld_factor_at_300_K": 18.0, "coefficient_at_300_K_cm³_per_s": 1.1e-07, "cross_section_cm²": {"150 K": 1.3e-15, "450 K": 7.5e-15}, "its_activation_energy_near_300_K_eV": 0.04}}, "hole_capture": {"reaction": "Ru_Zn(+1) + h⁺ → Ru_Zn(+2)", "centre": "repulsive", "energy_released_eV": {"HSE06": 1.1, "DD-r²SCAN": 1.32, "HISS": 1.33, "r²SCAN": 0.36}, "barrier_on_the_curves_eV": {"DD-r²SCAN": 0.07}, "Marcus's_barrier_eV": {"HSE06": 0.07, "DD-r²SCAN": 0.04, "HISS": 0.06, "r²SCAN": 0.21}, "doubts_on_the_cross_section": "The coupling along the line is very weak, as it is where symmetry forbids it, so other vibrations, or a band just past the edge, may carry the capture. In HSE06, DD-r²SCAN and HISS the curves cross close to the minimum at which the coupling was taken, where a coupling that is linear in the move vanishes, so the cross-section may be off tenfold or more, mostly by being too small. The coupling is that of one of several orbitals of nearly the same energy, so the carrier's own may differ.", "direct_multiphonon_cross_section_at_300_K_cm²": {"HSE06": 4e-23, "DD-r²SCAN": 2.8e-22, "HISS": 4.5e-23, "r²SCAN": "under 1e-24"}, "its_range_among_the_hybrids_in_decades": 0.8, "in_HSE06": {"coupling_eV_per_u½Å": 0.001, "coupling_taken_at": "Ru_Zn(+1)", "Sommerfeld_factor_at_300_K": 0.0015, "coefficient_at_300_K_cm³_per_s": 3.6e-16, "cross_section_cm²": {"150 K": "under 1e-24", "450 K": 4.4e-22}, "its_activation_energy_near_300_K_eV": 0.17}}, "agreement_between_methods": {"the_level_lies": {"in the gap's lower half": "HSE06, DD-r²SCAN, HISS and r²SCAN"}, "the_lower_barrier_on_the_curves_is": {"neither, within 0.05 eV or both too high": "HSE06", "the electron's": "DD-r²SCAN, HISS and r²SCAN"}, "the_electron's_capture_is": {"not inverted": "HSE06, DD-r²SCAN, HISS and r²SCAN"}, "the_hole's_capture_is": {"not inverted": "HSE06, DD-r²SCAN, HISS and r²SCAN"}, "range_of_λ_among_the_hybrids_as_percent_of_its_mean": 11}, "atoms_in_HSE06": {"orbital_that_takes_the_carrier": "By Löwdin's projections at x = 0.5 and one k-point, which can make like atoms differ, it has 50% on Ru1 (mostly d), 20% on O1 (mostly p), 8% on O2 (mostly p) and 5% on O3 (mostly p), and 1% on the half of the atoms that is furthest from the defect.", "bonds_and_near_distances_that_change_most_Å_from_+2_to_+1": ["O2–Zn4 3.378 → 2.011", "O2–Ru1 2.004 → 3.189", "O1–Ru1 1.935 → 2.046", "O1–Zn3 2.113 → 2.016", "Zn2–O1 2.112 → 2.016", "Zn1–O1 2.112 → 2.016"], "columns": "atom | place at x = 0, in Å from the defect's middle | move to x = 1, in Å | moments at x = 0 and 1, in μB | Bader charges likewise", "nearest_atoms": ["Ru1 | 0.00 0.00 0.00 | 0.00 0.00 0.29 | 2.88 3.73 | 1.91 1.61", "O1 | 0.00 0.00 1.94 | 0.00 0.00 0.40 | 0.17 0.26 | -1.18 -1.24", "O2 | 0.00 0.00 -2.00 | 0.00 0.00 -0.90 | 0.05 0.01 | -1.22 -1.31", "O3 | 0.00 2.00 -0.21 | 0.00 -0.06 -0.15 | 0.22 0.26 | -1.21 -1.24", "O4 | 1.73 -1.01 -0.22 | -0.05 0.04 -0.14 | 0.22 0.26 | -1.21 -1.24", "O5 | -1.73 -1.01 -0.22 | 0.05 0.03 -0.14 | 0.22 0.26 | -1.21 -1.24", "Zn1 | 0.00 1.90 2.85 | 0.00 0.01 0.10 | 0.01 0.01 | 1.32 1.31", "Zn2 | 1.64 -0.96 2.85 | 0.02 -0.01 0.10 | 0.01 0.01 | 1.32 1.31", "Zn3 | -1.65 -0.96 2.85 | -0.02 -0.01 0.10 | 0.01 0.01 | 1.32 1.31", "Zn4 | 0.00 -0.01 -5.38 | 0.00 0.00 0.47 | 0.00 0.00 | 1.28 1.31"]}, "curves_in_HSE06": {"columns": "x | Q in u½Å | the cell's energy in eV above its own minimum, of Ru_Zn(+2) | of Ru_Zn(+1). Brackets mark a point that the curve leaves out, as one charge's electrons are changing their state there or before it, and a dash one that wasn't obtained.", "points": ["-0.36 | -2.63 | 2.677 | (4.235)", "-0.29 | -2.12 | 1.462 | (3.026)", "-0.21 | -1.55 | 0.636 | (2.205)", "-0.16 | -1.12 | 0.291 | (1.862)", "0.00 | 0.00 | 0.000 | (1.574)", "0.12 | 0.90 | 0.103 | 1.420", "0.25 | 1.80 | 0.323 | 1.114", "0.38 | 2.70 | 0.574 | 0.876", "0.50 | 3.60 | 0.806 | 0.665", "0.62 | 4.50 | 0.991 | 0.460", "0.75 | 5.40 | 1.121 | 0.258", "0.88 | 6.30 | 1.219 | 0.084", "1.00 | 7.20 | 1.353 | 0.000", "1.17 | 8.45 | (1.827) | 0.337", "1.22 | 8.80 | – | 0.628", "1.30 | 9.38 | – | 1.470", "1.37 | 9.86 | – | 2.689"]}, "host_crystal": {"primitive_cell_Å": ["3.2354 0.0000 0.0000", "-1.6177 2.8020 0.0000", "0.0000 0.0000 5.2115"], "supercell_matrix": [[2, 4, -1], [1, -3, -1], [-4, -3, -1]], "nearest_image_Å": 12.4, "means_over_directions_in_r²SCAN": {"optical_permittivity": 4.36, "static_permittivity": 9.08, "mean_longitudinal_optical_phonon_meV": 70}, "masses_of_one_band_and_valley_in_HSE06": {"electron": {"density_of_states": 0.25, "harmonic_mean": 0.25}, "hole": {"density_of_states": 1.7, "harmonic_mean": 0.7}}}, "notes_on_the_results": {"notes_with_values_in_HSE06_unless_they_name_another_method": ["This Ru_Zn(+2) lies 0.53 eV above the lowest that was found at that charge, which has a net spin of 0 μB against this one's 4. The level between the two charges' lowest states is at 1.64 eV from the valence band's edge.", "At the other charge's structure Ru_Zn(+2) has a lower electronic state than the one whose values are given: by 0.44 eV in HSE06 (net spin 0 μB), 0.10 eV in DD-r²SCAN (net spin 0 μB) and 0.39 eV in HISS (net spin 0 μB).", "At the other charge's structure Ru_Zn(+1) has a lower electronic state than the one whose values are given: by 0.86 eV in DD-r²SCAN (net spin 3 μB) and 1.16 eV in HISS (net spin 3 μB).", "One carrier changes the net spin by only 1 μB, so no single capture joins the two charges' lowest states.", "In HSE06, DD-r²SCAN, HISS and r²SCAN an atom moves by over 0.6 Å, so one straight vibration describes the change only roughly."]}, "run_times": ["HSE06 relaxation and search for lower electronic states in our DFT code, 4 runs (140 atoms): 27 to 78 s each on one H100.", "HSE06 in our DFT code: both charges' relaxations, the points of both curves, and the searches for lower electronic states (140 atoms): 334 s on one H100.", "HSE06 relaxation of the perfect supercell, and band edges in the primitive cell, in our DFT code (140 atoms): 13 s on one H200.", "HSE06 electron–phonon couplings with the band edges in our DFT code (140 atoms): 76 s on one H100.", "DD-r²SCAN in our DFT code: both charges' relaxations, the points of both curves, and the searches for lower electronic states (140 atoms): 383 s on one H100.", "DD-r²SCAN relaxation of the perfect supercell, and band edges in the primitive cell, in our DFT code (140 atoms): 17 s on one H200.", "HISS in our DFT code: both charges' relaxations, the points of both curves, and the searches for lower electronic states (140 atoms): 414 s on one H100.", "HISS relaxation of the perfect supercell, and band edges in the primitive cell, in our DFT code (140 atoms): 26 s on one H200.", "r²SCAN in our DFT code: both charges' relaxations, the points of both curves, and the searches for lower electronic states (140 atoms): 1,712 s on 32 vCPUs (AMD EPYC 9755).", "r²SCAN relaxation of the perfect supercell, and band edges in the primitive cell, in our DFT code (140 atoms): 12 s on 32 vCPUs (AMD EPYC)."]}